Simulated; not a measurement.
{"formula": "Ba3GeO5", "space_group": "P4/ncc", "property": "dielectric response", "method": {"name": "r²SCAN perturbation theory, at 0 K", "program": "dft", "known_error": "In our tests against measurements, in r²SCAN, electronic permittivities of main-group and closed-shell compounds were typically 4% too high (65 crystals), and static ones under 20 were 4% off (85, mostly measured at room temperature)."}, "notes": ["The indices and the reflectance, at normal incidence, hold well below the gap and above the vibrations, and the polarisability is by Clausius and Mossotti's relation. A single permittivity is a mean over directions, and the single index and the reflectance follow from the mean electronic permittivity. The principal indices are listed lowest first, and the birefringence is their spread.", "Tensors have x along a and y in the plane of a and b, and a Born tensor is that of the atom at its site's listed position, with a row for each direction of the field. An element's sites are numbered in the structure's order.", "The listed frequencies are harmonic, at Γ and transverse, with each degenerate set given once. Stability away from Γ wasn't calculated.", "The remaining notes are on the crystal's structure and ground state.", "The gap in r²SCAN is typically 20 to 30% too narrow, by our tests."], "structure": {"origin_choice": 2, "cell": {"a": 7.339, "c": 11.675}, "sites": [["Ba", "4c", 0.25, 0.25, -0.0009], ["Ba", "8f", 0.066, 0.934, 0.25], ["Ge", "4b", 0.75, 0.25, 0], ["O", "4c", 0.25, 0.25, 0.2752], ["O", "16g", 0.0985, 0.6356, 0.4074]], "relaxed_in": "r²SCAN", "starting_structure": "a calculated one from the Materials Project"}, "values": {"static_permittivity": 19.1, "electronic_permittivity": 3.65, "ionic_permittivity": 15.4, "refractive_index": 1.91, "principal_refractive_indices": [1.904, 1.904, 1.919], "birefringence": 0.015, "reflectance_below_the_gap": 0.098, "electronic_polarisability_Å3_per_formula_unit": 17.6, "static_permittivity_tensor": [[19.3, 0, 0], [0, 19.3, 0], [0, 0, 18.6]], "electronic_permittivity_tensor": [[3.63, 0, 0], [0, 3.63, 0], [0, 0, 3.68]], "born_charges_e": [{"site": "Ba1", "mean": 2.66, "tensor": [[2.55, 0.01, 0], [-0.01, 2.55, 0], [0, 0, 2.9]]}, {"site": "Ba2", "mean": 2.74, "tensor": [[2.81, 0.09, 0.01], [0.09, 2.81, 0.01], [-0.01, -0.01, 2.61]]}, {"site": "Ge", "mean": 3.0, "tensor": [[2.82, -0.03, 0], [0.03, 2.82, 0], [0, 0, 3.35]]}, {"site": "O1", "mean": -2.63, "tensor": [[-2.69, -0.18, 0], [0.18, -2.69, 0], [0, 0, -2.52]]}, {"site": "O2", "mean": -2.13, "tensor": [[-2.16, -0.21, -0.36], [-0.22, -1.99, -0.29], [-0.35, -0.33, -2.24]]}], "infrared_active_frequencies_cm-1": [57, 72, 96, 106, 110, 113, 126, 134, 138, 143, 158, 194, 227, 298, 311, 331, 353, 362, 689, 705, 714], "permittivity_that_each_adds": [0.01, 0.24, 1.09, 1.89, 0.92, 2.74, 0.0, 0.0, 2.84, 0.32, 1.23, 1.14, 1.74, 0.37, 0.04, 0.06, 0.2, 0.19, 0.02, 0.22, 0.16], "other_optical_frequencies_cm-1": [52, 55, 64, 65, 67, 70, 72, 77, 85, 90, 95, 100, 110, 110, 112, 119, 122, 126, 129, 131, 136, 137, 156, 164, 174, 177, 177, 180, 181, 228, 229, 231, 264, 264, 278, 285, 301, 314, 349, 356, 357, 360, 375, 378, 381, 393, 693, 713, 714, 719, 747, 748, 750, 756, 768], "highest_polar_longitudinal_frequency_cm-1": 769}, "measured": ["Measured on Ba3GeO5 (tetragonal): refractive index 1.91 (at 589 nm, greatest principal value).", "Measured on Ba3GeO5 (tetragonal): refractive index 1.9 (at 589 nm, least principal value)."], "ground_state": {"method": "r²SCAN", "program": "dft", "energy_above_hull_meV_per_atom": 0, "magnetic_order": "none"}, "notes_on_the_results": {"notes": ["Of the 15.4 that the ions add to the mean permittivity, 2.84 comes from the vibration at 138 cm⁻¹ (kinetic energy 55% Ba, 33% O and 12% Ge), 2.74 from that at 113 cm⁻¹ (66% Ba, 18% Ge and 16% O) and 1.89 from that at 106 cm⁻¹ (77% Ba, 12% O and 11% Ge). The lowest vibration that adds 0.1 or more is at 72 cm⁻¹ (83% Ba and 16% O), and adds 0.24. The polar vibrations' mean frequency, weighted by what each adds and taken over inverse squares, is 130 cm⁻¹.", "The lowest optical vibration's kinetic energy is 90% Ba, and the highest one's 79% O and 20% Ge.", "The structure's symmetry forbids piezoelectricity."]}, "run_times": {"this_property": ["r²SCAN DFPT Γ-point phonons, permittivity and Born charges with their ground state (36 atoms, 18 k-points, further k-points of its own for the field's response): 2.5 min on 16 vCPUs (AMD EPYC)."]}}